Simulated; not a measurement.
{"formula": "NiMoO4", "space_group": "Cmcm", "property": "surface energy and band edges", "of": {"face": "(0 1 1)", "termination": "3 O, with O at 0.11 Å beneath it as cut"}, "method": {"name": "r²SCAN+U (U = 2.4 eV on Ni and 2.7 eV on Mo) on a slab, with HSE06 for the band edges that are marked so", "program": "dft", "known_error": "Magnets with a gap are untested, and on ten faces of other crystals ionisation energies were on average 0.8 eV too low in r²SCAN and 0.4 eV off in HSE06, and up to 1.7 and 1.1 too low. No slab in those tests had a U."}, "notes": ["The slab was started in the crystal's magnetic order, and no other was tried at the face.", "The band edges are the crystal's own, and leave out the face's states in the gap.", "The moments are sizes, for each element's outermost atoms, however deep those lie. Each is within a sphere whose radius is about 0.4 of its atom's shortest bond, so a change in that bond at the face changes the value by that alone.", "The cut parts a slightly buckled plane of atoms, and a face that ends in the whole plane can have very different values.", "The cut breaks 9.9 Ni–O (2.03 to 2.09 Å) bonds per nm², for the two new faces together.", "With a U, the d or f electrons at a face may have several states, and no other was sought.", "The slab is bare and stoichiometric. A learned potential (PET-OMat) chose its cut and starting positions, from which r²SCAN+U relaxed it, with its middle held. A reconstruction may have been missed.", "The remaining notes are on the crystal's structure and ground state.", "In our tests on oxides of divalent Mn or Ni, the gap in r²SCAN with a U was mostly too narrow, by up to 1.8 eV.", "r²SCAN+U can choose the wrong magnetic order, or give one to a crystal that really has none."], "structure": {"cell": {"a": 5.697, "b": 8.578, "c": 6.228}, "sites": [["Ni", "4a", 0, 0, 0], ["Mo", "4c", 0, 0.3547, 0.25], ["O", "8f", 0, 0.2356, 0.0249], ["O", "8g", 0.2414, 0.9777, 0.25]], "relaxed_in": "r²SCAN+U (U = 2.4 eV on Ni and 2.7 eV on Mo)", "starting_structure": "a calculated one from the Open Quantum Materials Database", "slab": {"atoms": 84, "thickness_A": 17.6, "surface_cell": {"a": 5.7, "b": 10.6, "gamma": 90.0}}}, "values": {"surface_energy_J_per_m2": 0.55, "ionisation_energy_eV": 8.16, "electron_affinity_eV": 4.53, "ionisation_energy_hse06_eV": 8.88, "electron_affinity_hse06_eV": 4.23, "gap_at_face_eV": 2.87, "filled_surface_states_above_valence_top_eV": 0.4, "empty_surface_states_below_conduction_bottom_eV": 0.36, "tensile_surface_stress_averaged_over_directions_N_per_m": 0.0, "outer_atoms_move_out_from_slab_middle_A": {"O": {"least": -0.13, "greatest": 0.16}}, "moment_within_spheres_of_topmost_atoms_μB": {"Ni": 1.65}, "their_moment_within_spheres_in_the_crystal_μB": {"Ni": 1.7}}, "ground_state": {"method": "r²SCAN+U", "program": "dft", "energy_above_hull_meV_per_atom": 11, "magnetic_order": "antiferromagnetic"}, "notes_on_the_results": {"notes": ["The remaining notes are on the crystal's structure and ground state.", "The crystal lies 11 meV per atom above another structure of this formula, one from the Materials Project in space group P2/c."]}, "run_times": {"this_property": ["The learned potential PET-OMat, first guess at the structure, which DFT may not use (12 atoms): 11 s on 4 vCPUs (AMD EPYC).", "The learned potential PET-OMat, screening and relaxations of candidate slabs, 3 runs (at most 96 atoms): from 1.8 min (1 face) to 8.1 min (13 faces) on 16 vCPUs (AMD EPYC), summing to 12 min.", "r²SCAN+U relaxation in a fixed cell, 6 runs (spin-polarised, cell with vacuum): from 26 s (36 atoms, 9 k-points, 5 steps) to 89 s (60 atoms, 12 k-points, 6 steps) on 16 vCPUs (AMD EPYC), summing to 5.2 min.", "r²SCAN+U single point, 8 runs (spin-polarised, cell with vacuum): from 14 s (36 atoms, 6 k-points) to 81 s (60 atoms, 16 k-points) on 16 vCPUs (AMD EPYC), summing to 6.6 min.", "r²SCAN+U single point, 4 runs (spin-polarised): from 24 s (12 atoms, 80 k-points) to 47 s (36 atoms, 6 k-points, cell with vacuum) on 4 vCPUs (AMD EPYC), summing to 2.1 min.", "r²SCAN+U single point with band energies, 3 runs (spin-polarised, cell with vacuum): from 79 s (60 atoms, 16 k-points, bands at 22 k-points) to 2.4 min (84 atoms, 8 k-points, bands at 18 k-points) on 16 vCPUs (AMD EPYC), summing to 5.7 min.", "r²SCAN+U single point with band energies, 2 runs (12 atoms, bands at 1 k-point, spin-polarised): 9 s (45 k-points) and 14 s (48 k-points) on 4 vCPUs (AMD EPYC).", "HSE06 single point with band energies (12 atoms, 45 k-points, bands at 6 k-points, spin-polarised): 30 s on 16 vCPUs (AMD EPYC).", "HSE06 single point, 3 runs (6 k-points, spin-polarised, cell with vacuum): from 2.1 min (36 atoms) to 6.0 min (60 atoms) on 16 vCPUs (AMD EPYC), summing to 10 min.", "Together these used 11 vCPU-hours.", "These runs were for 3 cuts of its faces together."]}}